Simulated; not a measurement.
{"material": "amorphous SiO₂/largely crystalline HfO₂ with an oxide layer of 50% Lu and 50% Pa", "family": "dipole layers between amorphous silica and largely crystalline hafnia", "design": {"dopant": "Lu", "codopant": "Pa", "share": 50}, "added_cations_1e14_per_cm2": {"Lu": 3.63, "Pa": 3.63}, "method": "Learned potentials made this structure. NEP89 quenched the two films, and PET-MAD relaxed them, and then, with every mass set to 25 u, melted the middle of the stack at 5000 K, held it at 3200 K for 4.5 ps, cooled it to 1400 K in 9 ps and then to 100 K, and relaxed it. r²SCAN at 500 eV (PAW, Γ point, dipole correction) then relaxed it for up to 12 steps, towards 0.12 eV/Å. Atoms tagged 0 stayed where the potentials put them, and those tagged 2 moved as one body. The undoped stacks' and crystalline oxides' values were calculated beforehand in the DFT code, with the same PAW files. A threshold shift is the vacuum step of a blank, which is the same stack with a layer of HfO₂, less this stack's.", "check_against_measurements": "This method missed its check: for six elements, differences between mean shifts were 0.32 V off, where 0.25 was allowed and predicting no change gives 0.44. That supports a large change's direction, and not its size. The other quantities are unchecked. No measured shift was compared for Lu. No measured shift was compared for Pa.", "limits": "There is no silicon channel, gate metal or fixed charge, and the layer was put at the interface by hand. The potentials have no explicit long-range electrostatics. PET-MAD's energies favour large dipoles more than r²SCAN's do, so it probably exaggerates differences between layers. The slab's free faces can set its gap. The melt's height is fixed by an assumed volume for each oxide, which the added thickness mostly repeats.", "note": "This is one small glass. Its step scatters from glass to glass by 0.6 to 1.2 V, depending on the layer, so only the mean of many is a prediction. A state's shares are as the DFT code divides it among the atoms, and another division would give other shares.", "zero_of_the_shifts": "The blank only adds HfO₂ to HfO₂, which should shift nothing, yet its vacuum step lies 0.26 ± 0.05 V from that of the stack with no layer, for an unknown cause. So the zero of these shifts is unsure by about that much, and those from the blank were mostly more negative than the measured ones.", "threshold_shift_of_all_cells_V": {"mean": 0.011, "standard_error": 0.061, "cells": 128, "mean_from_the_stack_with_no_layer": 0.276}, "r2SCAN": {"vacuum_step_hafnia_less_silica_eV": 0.002, "slab_gap_eV": 2.093, "highest_filled_state_shares": {"O": 0.93, "Si": 0.0, "Hf": 0.06, "Lu": 0.0, "Pa": 0.01}, "lowest_empty_state_shares": {"O": 0.08, "Si": 0.0, "Hf": 0.0, "Lu": 0.0, "Pa": 0.92}, "threshold_shift_V": -0.456, "largest_force_left_eV_per_angstrom": 0.08, "dopants": {"Lu": {"effective_coordination_number": 5.03, "oxygen_bond_angstrom": 2.194, "share_of_its_oxygens_on_Si": 0.76, "share_of_its_oxygens_on_Hf": 0.48}, "Pa": {"effective_coordination_number": 5.18, "oxygen_bond_angstrom": 2.135, "share_of_its_oxygens_on_Si": 0.4, "share_of_its_oxygens_on_Hf": 0.6}}, "Si_O_Si_bridges": 37, "oxygens_on_one_Si": 22, "O_O_bonds": 0}, "structure_from_the_learned_potentials": {"cell_angstrom": [10.5, 10.5, 30.0], "elements": "O O Si Si Si O O O Si O O Si O O Si O Si O Si Si O O O O O Si O Si O O O O Si O Si Si O O Si O O O O Si O O O O O O Si O O Si O O O O O O Si O Si O Si Si O O O Si Si O O O O O O O Hf O O Hf O Hf O Hf Hf O Hf O Hf Hf O O Hf O O O Hf O O O O O O Hf O O Hf O O Hf O O Hf O Hf O Hf O Hf Hf Hf O Hf O Hf O O O Hf O O O O O O O O O Hf O O Hf O O O O O Lu O O Lu Pa O O O O Pa O Lu Lu Pa O Pa O O O", "tags": "111000111001100110111010000111100000001000100111101011110011111010111000221111211121221112211211222122211221112111112111122122111212121122111112111111111111111111111111", "positions_angstrom": [[4.424, 5.685, 13.32], [8.062, 4.569, 10.868], [0.867, 6.474, 11.222], [5.177, 0.056, 7.052], [10.236, 8.836, 7.438], [8.065, 0.122, 8.751], [10.056, 0.838, 14.131], [1.681, 10.378, 10.516], [5.582, 8.588, 15.775], [1.141, 4.42, 7.831], [4.697, 5.555, 5.871], [2.676, 4.15, 17.164], [5.648, 2.547, 17.131], [2.021, 5.082, 5.467], [1.091, 3.98, 6.265], [4.071, 0.181, 17.767], [2.38, 9.297, 11.495], [6.965, 6.523, 7.015], [9.405, 0.012, 9.669], [4.823, 4.956, 9.692], [0.988, 6.143, 9.618], [5.476, 10.496, 8.615], [8.115, 6.775, 9.425], [4.266, 1.364, 6.653], [8.49, 2.088, 7.022], [3.159, 6.142, 5.997], [2.283, 10.496, 5.681], [4.911, 10.353, 10.143], [6.098, 4.807, 15.345], [6.57, 4.06, 12.932], [4.994, 6.358, 10.398], [9.384, 10.019, 6.642], [2.674, 8.983, 6.195], [4.204, 9.258, 6.772], [2.622, 1.268, 6.665], [8.585, 3.684, 6.678], [8.774, 4.814, 7.859], [2.877, 6.382, 7.584], [2.368, 1.191, 9.833], [6.706, 0.15, 6.446], [2.934, 7.616, 5.313], [1.292, 8.655, 7.027], [10.054, 1.511, 9.58], [8.154, 0.487, 7.173], [1.854, 2.555, 6.087], [8.878, 10.291, 11.176], [3.214, 4.675, 9.469], [4.064, 4.828, 17.789], [5.497, 3.741, 10.575], [9.471, 7.399, 7.245], [6.844, 3.556, 11.435], [7.084, 4.106, 6.088], [7.245, 6.951, 11.987], [7.487, 0.421, 11.773], [6.203, 10.193, 11.057], [3.958, 9.128, 10.885], [10.009, 3.853, 5.832], [5.543, 4.683, 8.235], [2.291, 5.273, 15.988], [2.942, 2.658, 16.581], [8.227, 6.274, 10.968], [9.767, 6.517, 11.448], [0.086, 2.199, 14.965], [2.164, 1.002, 8.225], [5.362, 4.499, 13.911], [2.068, 5.464, 8.648], [1.814, 2.562, 10.437], [3.938, 1.137, 10.264], [7.353, 0.026, 13.28], [8.352, 6.4, 7.877], [6.032, 5.204, 6.761], [10.206, 9.215, 9.018], [9.411, 3.277, 23.042], [1.905, 10.138, 22.423], [7.757, 4.49, 21.023], [9.89, 2.89, 12.281], [5.22, 6.946, 19.132], [7.528, 4.747, 17.656], [3.348, 8.538, 22.872], [2.28, 9.997, 19.398], [4.215, 3.329, 14.094], [8.749, 8.206, 17.47], [9.99, 8.622, 24.687], [5.946, 3.657, 21.885], [1.936, 1.543, 24.348], [3.117, 1.502, 22.685], [2.037, 0.796, 17.675], [4.942, 5.613, 21.751], [4.091, 5.431, 19.769], [4.165, 3.32, 22.838], [8.722, 1.359, 22.838], [0.634, 10.453, 20.727], [8.916, 9.817, 18.484], [6.846, 4.694, 23.583], [5.995, 10.476, 21.801], [8.157, 1.594, 17.03], [9.802, 6.972, 22.801], [7.248, 7.685, 24.613], [5.973, 6.558, 23.662], [2.45, 6.987, 18.709], [9.916, 10.113, 22.547], [1.54, 3.494, 22.549], [2.017, 8.59, 24.502], [7.936, 7.027, 19.14], [1.494, 4.253, 18.258], [0.662, 6.864, 24.262], [1.759, 6.753, 22.563], [1.76, 1.636, 21.144], [6.569, 7.751, 20.55], [10.241, 6.861, 17.488], [1.928, 4.969, 24.571], [7.529, 3.291, 16.188], [2.982, 0.323, 15.368], [0.615, 1.261, 16.249], [8.8, 1.275, 18.906], [1.612, 9.198, 16.954], [8.755, 5.181, 22.803], [6.589, 2.068, 14.838], [1.044, 3.189, 19.968], [1.296, 2.961, 14.276], [1.274, 6.913, 20.514], [3.059, 5.114, 22.863], [0.548, 3.326, 24.243], [4.626, 1.442, 21.116], [8.418, 8.481, 23.208], [9.932, 1.361, 24.53], [3.76, 8.769, 18.884], [0.479, 1.226, 18.96], [7.666, 9.214, 21.11], [7.415, 10.275, 23.206], [1.546, 7.123, 16.811], [9.952, 5.152, 24.583], [4.435, 8.021, 16.844], [5.432, 8.329, 22.425], [2.874, 2.31, 19.056], [3.168, 7.914, 20.897], [3.978, 6.705, 23.923], [4.343, 10.462, 23.11], [2.465, 4.944, 20.763], [0.236, 8.49, 20.404], [8.699, 5.045, 19.368], [6.838, 1.966, 22.361], [5.33, 3.852, 19.933], [0.724, 10.211, 24.136], [5.322, 9.435, 19.996], [9.315, 3.162, 15.298], [7.382, 2.029, 11.36], [1.385, 5.189, 12.036], [6.945, 7.801, 16.476], [8.073, 0.304, 15.155], [9.564, 3.281, 19.061], [6.918, 1.271, 19.662], [5.837, 6.032, 17.128], [4.652, 1.448, 15.42], [10.378, 5.355, 20.481], [1.689, 7.831, 11.463], [9.413, 9.142, 15.728], [2.272, 9.776, 13.012], [10.383, 3.371, 10.61], [5.318, 8.18, 14.268], [5.27, 7.417, 12.25], [2.394, 4.622, 13.855], [0.957, 9.695, 14.809], [6.02, 10.157, 15.902], [4.96, 1.786, 19.028], [7.457, 6.809, 22.177], [9.456, 1.325, 20.929], [1.316, 7.635, 14.861]]}, "structure_after_r2SCAN": {"cell_angstrom": [10.5, 10.5, 30.0], "elements": "O O Si Si Si O O O Si O O Si O O Si O Si O Si Si O O O O O Si O Si O O O O Si O Si Si O O Si O O O O Si O O O O O O Si O O Si O O O O O O Si O Si O Si Si O O O Si Si O O O O O O O Hf O O Hf O Hf O Hf Hf O Hf O Hf Hf O O Hf O O O Hf O O O O O O Hf O O Hf O O Hf O O Hf O Hf O Hf O Hf Hf Hf O Hf O Hf O O O Hf O O O O O O O O O Hf O O Hf O O O O O Lu O O Lu Pa O O O O Pa O Lu Lu Pa O Pa O O O", "tags": "111000111001100110111010000111100000001000100111101011110011111010111000221111211121221112211211222122211221112111112111122122111212121122111112111111111111111111111111", "positions_angstrom": [[4.604, 5.737, 13.339], [8.115, 4.59, 10.827], [0.915, 6.475, 11.228], [5.177, 0.056, 7.052], [10.236, 8.836, 7.438], [8.065, 0.122, 8.751], [10.275, 0.927, 14.191], [1.701, 10.372, 10.492], [5.838, 8.66, 15.784], [1.141, 4.42, 7.831], [4.697, 5.555, 5.871], [2.972, 4.259, 17.195], [5.912, 2.624, 17.16], [2.021, 5.082, 5.467], [1.091, 3.98, 6.265], [4.355, 0.341, 17.73], [2.422, 9.299, 11.467], [6.965, 6.523, 7.015], [9.411, 0.015, 9.66], [4.838, 4.976, 9.696], [0.989, 6.124, 9.622], [5.476, 10.496, 8.615], [8.146, 6.798, 9.423], [4.266, 1.364, 6.653], [8.49, 2.088, 7.022], [3.159, 6.142, 5.997], [2.283, 10.496, 5.681], [4.93, 10.381, 10.145], [6.333, 4.914, 15.356], [6.707, 4.094, 12.922], [5.024, 6.38, 10.398], [9.384, 10.019, 6.642], [2.674, 8.983, 6.195], [4.204, 9.258, 6.772], [2.622, 1.268, 6.665], [8.585, 3.684, 6.678], [8.774, 4.814, 7.859], [2.877, 6.382, 7.584], [2.384, 1.191, 9.828], [6.706, 0.15, 6.446], [2.934, 7.616, 5.313], [1.292, 8.655, 7.027], [10.062, 1.517, 9.618], [8.154, 0.487, 7.173], [1.854, 2.555, 6.087], [8.872, 10.274, 11.151], [3.228, 4.687, 9.465], [4.362, 4.93, 17.805], [5.526, 3.776, 10.592], [9.471, 7.399, 7.245], [6.897, 3.593, 11.416], [7.084, 4.106, 6.088], [7.313, 6.962, 11.985], [7.525, 0.474, 11.767], [6.206, 10.261, 11.092], [3.991, 9.147, 10.851], [10.009, 3.853, 5.832], [5.543, 4.683, 8.235], [2.558, 5.365, 16.014], [3.216, 2.766, 16.591], [8.282, 6.284, 10.959], [9.817, 6.5, 11.456], [0.315, 2.294, 14.989], [2.164, 1.002, 8.225], [5.559, 4.568, 13.957], [2.068, 5.464, 8.648], [1.814, 2.564, 10.437], [3.95, 1.161, 10.263], [7.466, 0.128, 13.284], [8.352, 6.4, 7.877], [6.032, 5.204, 6.761], [10.206, 9.215, 9.018], [9.744, 3.391, 23.062], [2.238, 10.251, 22.444], [8.077, 4.609, 21.034], [9.883, 2.909, 12.33], [5.524, 7.056, 19.156], [7.809, 4.829, 17.688], [3.68, 8.652, 22.892], [2.608, 10.116, 19.419], [4.415, 3.408, 14.173], [9.044, 8.325, 17.49], [10.322, 8.735, 24.707], [6.287, 3.76, 21.915], [2.268, 1.656, 24.368], [3.449, 1.615, 22.706], [2.316, 0.917, 17.73], [5.273, 5.729, 21.759], [4.424, 5.525, 19.8], [4.498, 3.433, 22.858], [9.055, 1.472, 22.858], [0.957, 10.563, 20.758], [9.252, 9.918, 18.521], [7.179, 4.807, 23.603], [6.331, 10.587, 21.834], [8.426, 1.666, 17.054], [10.135, 7.085, 22.821], [7.581, 7.798, 24.634], [6.306, 6.671, 23.682], [2.751, 7.109, 18.727], [10.249, 10.226, 22.567], [1.873, 3.607, 22.569], [2.349, 8.703, 24.522], [8.224, 7.13, 19.141], [1.794, 4.358, 18.289], [0.995, 6.978, 24.282], [2.092, 6.867, 22.584], [2.079, 1.753, 21.164], [6.886, 7.865, 20.575], [10.528, 6.968, 17.527], [2.261, 5.082, 24.592], [7.779, 3.364, 16.226], [3.23, 0.401, 15.29], [0.907, 1.37, 16.258], [9.104, 1.376, 18.932], [1.897, 9.315, 16.983], [9.088, 5.295, 22.823], [6.841, 2.175, 14.867], [1.369, 3.327, 20.019], [1.485, 3.062, 14.24], [1.6, 7.02, 20.542], [3.392, 5.228, 22.883], [0.88, 3.44, 24.263], [4.96, 1.572, 21.158], [8.751, 8.594, 23.228], [10.264, 1.474, 24.55], [4.073, 8.87, 18.912], [0.779, 1.329, 18.992], [7.975, 9.33, 21.12], [7.748, 10.388, 23.226], [1.829, 7.223, 16.844], [10.285, 5.265, 24.603], [4.706, 8.128, 16.877], [5.765, 8.443, 22.445], [3.192, 2.414, 19.077], [3.5, 8.019, 20.914], [4.31, 6.818, 23.944], [4.676, 10.575, 23.13], [2.789, 5.05, 20.775], [0.574, 8.597, 20.439], [9.024, 5.15, 19.383], [7.172, 2.079, 22.403], [5.631, 3.924, 19.962], [1.056, 10.324, 24.156], [5.626, 9.573, 20.005], [9.579, 3.284, 15.353], [7.434, 2.067, 11.302], [1.465, 5.212, 12.048], [7.218, 7.921, 16.485], [8.291, 0.39, 15.144], [9.873, 3.381, 19.094], [7.222, 1.384, 19.706], [6.161, 6.133, 17.171], [4.888, 1.568, 15.51], [10.696, 5.455, 20.517], [1.738, 7.835, 11.408], [9.664, 9.266, 15.763], [2.337, 9.774, 12.976], [10.414, 3.365, 10.669], [5.541, 8.195, 14.296], [5.357, 7.48, 12.261], [2.588, 4.724, 13.878], [1.246, 9.832, 14.91], [6.236, 10.238, 15.847], [5.266, 1.86, 19.088], [7.783, 6.925, 22.193], [9.757, 1.42, 20.945], [1.554, 7.759, 14.926]]}, "run_times": ["melt and quench of 2 cells with the learned potential PET-MAD, 64 runs (168 atoms): 2,762 to 5,632 s each on 4 vCPUs (AMD EPYC, Intel Xeon).", "r²SCAN relaxation, 128 runs (168 atoms): 359 to 2,607 s each on 16 vCPUs (AMD EPYC, Intel Xeon).", "HSE06 single point, 4 runs (168 atoms): 468 to 1,078 s each on 16 vCPUs (AMD EPYC, Intel Xeon)."]}